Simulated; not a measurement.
{"material": "amorphous Sb₄₉Ge₁₄Se₂₀Te₁₇", "family": "selector and phase-change alloys", "design": {"base": "Sb", "second": "Ge", "second_percent": 14, "third": "Se", "third_percent": 20, "fourth": "Te", "fourth_percent": 17}, "nominal_atomic_percent": {"Ge": 14.0, "Sb": 49.0, "Se": 20.0, "Te": 17.0}, "method": "One cell of this glass, which learned potentials quenched from the melt and DFT then relaxed. One cell's values scatter about the glass's. The melts were cooled under a load, which was chosen to bring six trial glasses near their measured densities. So fast a quench leaves more disorder than a real glass has, and the composition may really crystallise or unmix. VASP then calculated the cells in r²SCAN+rVV10 at one k-point, without spin. A cell counts as relaxed if no force is over 0.15 eV/Å. A learned potential proposes how the ions follow a strain or a field, and directions in which it slides are pinned. That can leave one cell's modulus a fifth too high. The moduli are Voigt's averages, an upper bound. Neighbours are counted within 0.4 Å of the sum of their covalent radii but not across four-membered rings, and their means are over the atoms. The mean bond length averages each kind of bond's median. The formation energy is from the elements' crystals and molecules, whose runs had their own cutoff and k-meshes, with no correction. The electrons' responses are plain r²SCAN's. The spectrum is of independent electrons on a finer mesh, with the empty bands raised by HSE06's shift. Tauc's line is fitted where α is 100,000 to 400,000 per cm. The index is at 1550 nm, from that spectrum alone. The index leaves out the defects' absorption, below the Tauc gap or under 0.25 eV in r²SCAN. A nearly gapless cell's index can be a fifth from the others'.", "check_against_measurements": {"summary": "Against measurements on chalcogenide films and glasses, this method's mean error, and its root-mean-square error in a change, were: density 3% low and 4% (32 cases, and 1 with no value); Young's modulus 14% low and 20% (32 cases); index 7% high and 11% (18 cases); dielectric constant κ 4% high and 24% (8 cases, and 2 with no value); Tauc gap 22% low and 29% (27 cases). Over amorphous materials of all sorts, they were 1% high and 2% for 50 bond lengths, and 1% high and 13% for 53 coordination numbers. Between like materials the Tauc gap did no better than predicting no change. There were too few cases to judge dielectric constant κ. No formation energy or thermal conductivity was compared.", "properties": {"density": {"bar": "met", "least_change_taken_as_resolved": "10%"}, "Young's modulus": {"bar": "missed, with an error in a change of 20%, against a bar of 13% and 44% for predicting no change", "least_change_taken_as_resolved": "22%"}, "refractive index": {"bar": "missed, with an error in a change of 11%, against a bar of 3.5% and 22% for predicting no change", "least_change_taken_as_resolved": "13%"}, "mean bond length": {"bar": "missed, with an error in a change of 2.7% among films, against a bar of 2% and 22% for predicting no change", "least_change_taken_as_resolved": "4%"}, "mean coordination number": {"bar": "missed, with an error in a change of 13% (15% among films), against a bar of 10% and 69% for predicting no change", "least_change_taken_as_resolved": "17%"}}, "failed": {"Tauc gap, between like materials": "an error in a change of 29%, against a bar of 9% and 24% for predicting no change"}}, "atoms_in_the_cell": {"Ge": 14, "Sb": 48, "Se": 20, "Te": 17}, "density_g_per_cm3": 5.616, "youngs_modulus_gpa": 22.957, "mean_coordination": 2.828, "mean_bond_length_angstrom": 2.756, "formation_energy_ev_per_atom": 0.012, "bulk_modulus_gpa": 18.688, "shear_modulus_gpa": 8.862, "failures": [], "structure_from_the_learned_potential": {"cubic_cell_side_angstrom": 14.398, "positions_angstrom": {"Ge": [[0.216, 3.302, 13.409], [5.701, 11.856, 11.368], [7.752, 0.686, 1.491], [12.536, 6.955, 13.477], [4.11, 13.141, 3.491], [0.38, 9.184, 7.179], [6.145, 14.024, 14.342], [6.959, 1.574, 11.241], [10.439, 10.495, 6.879], [6.286, 13.933, 10.013], [8.722, 9.384, 8.121], [8.283, 13.228, 8.707], [9.327, 12.623, 6.517], [4.073, 4.03, 4.561]], "Sb": [[11.982, 9.549, 12.987], [7.837, 12.602, 4.378], [10.478, 0.126, 9.593], [2.216, 12.12, 9.393], [6.097, 5.186, 12.634], [7.751, 4.363, 2.425], [12.334, 9.847, 1.418], [3.034, 0.933, 11.345], [6.505, 6.529, 8.315], [2.329, 6.601, 13.575], [12.936, 6.186, 5.762], [5.839, 12.44, 6.542], [0.158, 10.959, 12.77], [10.704, 9.122, 4.631], [8.211, 12.746, 13.089], [6.31, 10.05, 2.835], [7.535, 4.811, 6.124], [9.21, 8.23, 11.811], [1.641, 1.937, 2.622], [5.146, 0.55, 5.088], [11.061, 12.007, 10.943], [13.161, 2.375, 9.295], [3.596, 6.169, 8.501], [12.262, 8.26, 9.832], [12.947, 0.008, 0.522], [2.03, 7.138, 4.258], [0.304, 0.011, 6.356], [7.827, 1.082, 4.132], [10.739, 1.952, 5.508], [9.94, 4.144, 10.389], [12.787, 12.621, 4.032], [9.755, 7.107, 9.138], [12.474, 10.846, 8.542], [12.936, 6.565, 1.694], [7.066, 4.039, 10.192], [5.06, 7.828, 1.4], [6.301, 7.751, 11.424], [5.41, 9.558, 13.497], [8.203, 6.629, 0.636], [2.705, 9.273, 2.344], [4.144, 10.842, 4.789], [2.494, 1.868, 6.932], [6.451, 9.025, 6.814], [10.433, 11.424, 2.851], [3.422, 8.117, 10.611], [10.156, 5.73, 12.903], [5.126, 1.81, 13.175], [12.373, 3.818, 2.236]], "Se": [[13.234, 13.149, 12.092], [12.887, 2.911, 6.74], [4.592, 6.289, 4.247], [12.692, 0.699, 3.136], [8.165, 2.794, 0.418], [1.151, 8.633, 0.296], [4.275, 0.43, 9.051], [11.33, 13.913, 6.472], [12.213, 2.911, 14.164], [0.852, 10.029, 10.339], [1.778, 3.745, 5.181], [10.127, 4.323, 3.518], [10.341, 7.62, 1.773], [8.366, 11.024, 9.877], [10.483, 6.49, 6.38], [1.851, 13.929, 3.632], [2.699, 8.277, 6.533], [5.349, 3.378, 6.48], [9.649, 13.763, 0.747], [13.7, 8.678, 4.945]], "Te": [[14.156, 14.104, 9.099], [3.201, 12.633, 12.21], [3.736, 4.546, 11.152], [8.816, 2.63, 7.575], [1.577, 11.814, 6.445], [4.466, 12.366, 1.038], [14.318, 11.929, 1.545], [1.135, 4.828, 1.143], [1.28, 0.816, 14.373], [13.968, 6.538, 8.382], [4.411, 2.645, 2.348], [4.625, 10.403, 9.259], [8.02, 10.208, 14.351], [7.892, 8.231, 4.447], [0.088, 6.2, 11.874], [9.514, 1.453, 11.951], [1.343, 3.436, 9.035]]}}, "structure_relaxed_by_dft": {"cubic_cell_side_angstrom": 14.639, "positions_angstrom": {"Ge": [[0.09, 3.182, 13.711], [5.758, 12.141, 11.523], [7.872, 0.804, 1.501], [12.781, 7.015, 13.597], [4.263, 13.262, 3.511], [0.401, 9.244, 7.273], [6.267, 14.377, 14.586], [7.184, 1.669, 11.466], [10.481, 10.699, 7.014], [6.421, 14.282, 10.204], [8.782, 9.551, 8.298], [8.354, 13.508, 8.827], [9.481, 12.911, 6.653], [3.98, 4.068, 4.644]], "Sb": [[12.258, 9.696, 13.318], [8.065, 12.966, 4.441], [10.583, 0.11, 9.832], [2.179, 12.352, 9.628], [6.314, 5.463, 12.676], [7.848, 4.569, 2.306], [12.592, 9.952, 1.532], [3.186, 1.003, 11.546], [6.84, 6.51, 8.361], [2.296, 6.626, 13.966], [13.076, 6.315, 5.839], [6.04, 12.719, 6.49], [0.077, 11.278, 12.983], [10.792, 9.266, 4.768], [8.373, 13.14, 13.31], [6.586, 10.372, 2.86], [7.546, 4.739, 6.11], [9.433, 8.279, 11.956], [1.606, 1.789, 2.707], [5.226, 0.571, 5.012], [11.091, 12.129, 11.053], [13.357, 2.4, 9.424], [3.875, 6.265, 8.65], [12.389, 8.36, 9.966], [13.085, 14.51, 0.714], [2.055, 7.265, 4.184], [0.346, 14.554, 6.531], [7.937, 1.215, 4.145], [10.851, 1.988, 5.733], [10.353, 4.367, 10.552], [13.103, 12.723, 4.143], [9.838, 7.17, 9.333], [12.563, 10.982, 8.685], [13.08, 6.541, 1.65], [7.514, 4.133, 10.404], [5.363, 8.14, 1.42], [6.534, 8.057, 11.482], [5.693, 9.84, 13.667], [8.351, 6.903, 0.716], [2.84, 9.415, 2.334], [4.414, 10.934, 4.829], [2.448, 1.9, 7.081], [6.57, 9.027, 6.891], [10.698, 11.603, 2.949], [3.603, 8.338, 10.601], [10.367, 5.748, 13.132], [5.282, 1.918, 13.357], [12.481, 3.843, 2.315]], "Se": [[13.208, 13.306, 12.309], [13.027, 2.971, 6.901], [4.529, 6.289, 4.12], [12.926, 0.575, 3.266], [8.262, 2.901, 0.361], [1.192, 8.718, 0.385], [4.418, 0.604, 9.249], [11.476, 14.235, 6.663], [12.373, 2.642, 14.596], [0.732, 10.355, 10.604], [1.692, 3.701, 5.257], [10.179, 4.21, 3.471], [10.581, 7.654, 1.909], [8.299, 11.294, 9.931], [10.643, 6.61, 6.379], [1.97, 14.086, 3.818], [2.617, 8.318, 6.496], [5.268, 3.455, 6.576], [9.718, 13.99, 0.851], [13.832, 8.81, 5.1]], "Te": [[14.286, 14.354, 9.245], [3.309, 12.955, 12.431], [3.966, 4.778, 11.179], [8.812, 2.669, 7.652], [1.695, 12.046, 6.714], [4.721, 12.537, 1.052], [0.001, 12.045, 1.754], [1.052, 4.727, 1.166], [1.198, 0.743, 0.017], [14.142, 6.693, 8.511], [4.393, 2.596, 2.474], [4.618, 10.725, 9.31], [8.261, 10.52, 14.526], [7.96, 8.348, 4.508], [0.233, 6.33, 12.098], [9.678, 1.271, 12.288], [1.357, 3.431, 9.141]]}}, "run_times": ["melt and quench on a learned NEP in LAMMPS, and an anneal on PET-MAD-S 1.6, 6 runs (99 to 101 atoms): 1,098 to 1,728 s each on 4 vCPUs (AMD EPYC).", "r²SCAN+rVV10 relaxation in VASP, 6 runs (99 to 101 atoms): 597 to 1,276 s each on 16 vCPUs (AMD EPYC, Intel Xeon).", "r²SCAN response to a field in VASP, with no result, 3 runs: 59 to 110 s each on 16 vCPUs (AMD EPYC, Intel Xeon).", "r²SCAN+rVV10 elastic constants in VASP, 6 runs (99 to 101 atoms): 804 to 1,237 s each on 16 vCPUs (AMD EPYC, Intel Xeon).", "HSE06 levels in VASP, 4 runs (99 to 101 atoms): 155 to 210 s each on 16 vCPUs (AMD EPYC, Intel Xeon).", "r²SCAN optical spectrum in VASP, 4 runs (99 to 101 atoms): 428 to 731 s each on 16 vCPUs (AMD EPYC, Intel Xeon).", "r²SCAN response to a field in VASP (99 atoms): 5,040 s on 16 vCPUs (AMD EPYC).", "r²SCAN+rVV10 force constants in VASP (99 atoms): 601 s on 16 vCPUs (AMD EPYC)."]}